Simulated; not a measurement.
{"material": "amorphous Ta₆₃Zr₃₇ oxide", "family": "optical oxide films and glasses", "design": {"base": "Ta", "second": "Zr", "second_percent": 37, "third": null, "third_percent": 0, "fourth": null, "fourth_percent": 0}, "nominal_atomic_percent": {"O": 69.83, "Ta": 19.0, "Zr": 11.16}, "method": "One cell of this glass, which learned potentials quenched from the melt and DFT then relaxed. One cell's values scatter about the glass's. Springs kept the hot anions from pairing. So fast a quench leaves more disorder than a real glass has, and the composition may really crystallise or unmix. VASP then calculated the cells in r²SCAN+rVV10 at one k-point, without spin. A cell counts as relaxed if no force is over 0.15 eV/Å. A learned potential proposes how the ions follow a strain or a field, and directions in which it slides are pinned. That can leave one cell's modulus a fifth too high. The moduli are Voigt's averages, an upper bound. Neighbours are counted within 1.32 times the cation's usual distance to its three nearest anions, and their means are over the cations. The mean bond length averages each kind of bond's median. The formation energy is from the elements' crystals and molecules, whose runs had their own cutoff and k-meshes, with no correction. The electrons' responses are plain r²SCAN's. The spectrum is of independent electrons on a finer mesh, with the empty bands raised by HSE06's shift. Tauc's line is fitted where α is 30,000 to 200,000 per cm, and no gap is given where it ends well below the cells' lowest transitions. The index is at 633 nm, from ε∞ in a finite field, with that spectrum's dispersion.", "check_against_measurements": {"summary": "Against measurements on dense films and bulk glasses of oxides and oxynitrides, this method's mean error, and its root-mean-square error in a change, were: density 1% low and 5% (45 cases); Young's modulus 18% low and 21% (29 cases); index 1% high and 3% (34 cases); dielectric constant κ 3% low and 37% (76 cases); Tauc gap 13% low and 23% (31 cases, and 1 with no value). Over amorphous materials of all sorts, they were 1% high and 2% for 50 bond lengths, and 1% high and 13% for 53 coordination numbers. No formation energy or thermal conductivity was compared.", "properties": {"density": {"bar": "met", "least_change_taken_as_resolved": "12%"}, "Young's modulus": {"bar": "missed, with an error in a change of 21% (23% among films), against a bar of 11% and 64% for predicting no change", "least_change_taken_as_resolved": "26%"}, "refractive index": {"bar": "missed, with an error in a change of 4.1% among films, against a bar of 3.5% and 19% for predicting no change", "least_change_taken_as_resolved": "7%"}, "dielectric constant κ": {"bar": "missed, with an error in a change of 37% (45% among films), against a bar of 15% and 90% for predicting no change", "least_change_taken_as_resolved": "57%"}, "Tauc gap": {"bar": "missed, with an error in a change of 23%, against a bar of 9% and 39% for predicting no change", "least_change_taken_as_resolved": "26%"}, "mean bond length": {"bar": "missed, with an error in a change of 2.7% among films, against a bar of 2% and 22% for predicting no change", "least_change_taken_as_resolved": "4%"}, "mean coordination number": {"bar": "missed, with an error in a change of 13% (15% among films), against a bar of 10% and 69% for predicting no change", "least_change_taken_as_resolved": "17%"}}}, "known_limit": "In the comparison with measurements, five of nine films with much La or Zr had a calculated κ of 1.6 to 1.8 times the measured one, though two of LaLuO₃ had a third too little. So a rise in κ that comes from adding either may not be real.", "atoms_in_the_cell": {"O": 67, "Ta": 18, "Zr": 11}, "density_g_per_cm3": 7.2, "youngs_modulus_gpa": 92.744, "mean_coordination": 6.069, "mean_bond_length_angstrom": 2.045, "formation_energy_ev_per_atom": -3.232, "static_dielectric_constant": 21.559, "refractive_index": 2.17, "tauc_gap_ev": 4.699, "bulk_modulus_gpa": 64.894, "shear_modulus_gpa": 36.751, "electronic_dielectric_constant": 4.521, "hse06_gap_between_levels_at_gamma_ev": 4.39, "failures": [], "structure_from_the_learned_potential": {"cubic_cell_side_angstrom": 10.767, "positions_angstrom": {"O": [[0.156, 4.528, 0.738], [8.769, 1.409, 3.211], [6.895, 0.643, 1.117], [2.109, 7.767, 1.028], [9.285, 8.784, 5.914], [6.915, 4.448, 8.223], [7.857, 8.547, 3.321], [0.373, 6.767, 5.77], [1.136, 9.955, 5.237], [3.757, 6.25, 2.29], [9.173, 5.438, 7.203], [1.222, 4.923, 7.64], [6.09, 7.522, 1.164], [10.615, 2.195, 6.701], [5.29, 10.597, 9.634], [7.647, 5.78, 2.928], [2.981, 5.566, 5.181], [2.807, 10.381, 7.722], [4.167, 5.593, 7.766], [8.377, 4.77, 0.291], [6.249, 6.596, 9.47], [9.967, 3.852, 2.999], [4.644, 3.654, 3.139], [6.462, 0.004, 3.437], [0.471, 8.927, 10.01], [7.004, 3.166, 2.461], [6.545, 9.833, 5.994], [2.301, 3.458, 0.592], [0.603, 4.172, 5.254], [10.58, 6.596, 3.291], [0.557, 1.774, 3.866], [2.467, 1.994, 5.618], [10.445, 3.537, 9.158], [4.186, 0.989, 3.498], [1.843, 4.515, 2.859], [3.851, 7.906, 6.282], [3.546, 10.252, 5.207], [9.13, 7.417, 8.602], [9.262, 7.457, 0.741], [2.247, 2.865, 8.528], [0.521, 6.178, 9.548], [4.66, 1.847, 1.016], [1.962, 7.697, 3.976], [2.58, 0.619, 10.152], [2.197, 1.68, 2.32], [4.278, 9.33, 1.031], [7.927, 2.238, 9.98], [5.066, 4.571, 0.546], [10.209, 9.716, 2.928], [2.386, 9.984, 2.738], [10.382, 2.026, 0.897], [4.869, 1.148, 6.789], [8.949, 10.091, 8.538], [7.301, 1.039, 7.739], [8.95, 0.7, 5.621], [2.917, 5.541, 9.969], [3.968, 8.063, 9.366], [8.956, 10.305, 0.364], [7.197, 8.956, 9.862], [5.696, 6.171, 4.34], [1.377, 7.972, 7.724], [6.529, 6.846, 6.708], [5.372, 4.266, 5.91], [5.041, 2.828, 8.691], [6.129, 2.02, 4.857], [7.965, 3.598, 5.448], [4.862, 8.427, 3.445]], "Ta": [[0.703, 2.983, 2.115], [1.294, 5.685, 4.329], [5.336, 0.255, 5.087], [9.316, 3.241, 10.586], [2.429, 9.113, 6.503], [3.699, 4.455, 1.784], [5.441, 8.538, 10.398], [5.914, 1.674, 2.432], [9.435, 8.747, 10.14], [8.298, 10.206, 6.705], [10.721, 6.402, 7.602], [7.555, 6.241, 8.067], [6.45, 7.424, 2.997], [4.61, 6.123, 6.063], [2.237, 0.714, 4.113], [1.375, 3.087, 6.737], [1.428, 4.342, 9.784], [3.154, 8.165, 2.548]], "Zr": [[6.337, 2.702, 6.947], [5.093, 4.797, 9.345], [9.531, 2.468, 4.727], [10.547, 8.509, 4.335], [7.368, 0.339, 9.745], [8.387, 10.472, 2.423], [2.047, 7.589, 9.835], [3.3, 0.401, 1.117], [6.547, 4.251, 4.125], [3.874, 1.096, 8.705], [9.36, 5.742, 1.801]]}}, "structure_relaxed_by_dft": {"cubic_cell_side_angstrom": 10.714, "positions_angstrom": {"O": [[0.144, 4.492, 0.713], [8.663, 1.482, 3.15], [6.835, 0.615, 1.121], [2.063, 7.666, 1.034], [9.244, 8.699, 5.986], [6.873, 4.424, 8.202], [8.018, 8.476, 3.447], [0.335, 6.714, 5.707], [1.08, 9.884, 5.189], [3.779, 6.205, 2.283], [9.098, 5.411, 7.17], [1.218, 4.889, 7.588], [6.197, 7.62, 1.233], [10.537, 2.126, 6.658], [5.262, 10.528, 9.591], [7.608, 5.784, 2.913], [2.954, 5.519, 5.171], [2.731, 10.343, 7.68], [4.116, 5.569, 7.756], [8.349, 4.834, 0.179], [6.185, 6.577, 9.5], [9.894, 3.843, 2.97], [4.602, 3.641, 3.182], [6.485, 10.649, 3.435], [0.536, 8.93, 9.955], [6.963, 3.222, 2.4], [6.501, 9.735, 6.0], [2.283, 3.401, 0.578], [0.552, 4.115, 5.208], [10.519, 6.563, 3.235], [0.506, 1.731, 3.813], [2.44, 1.973, 5.548], [10.398, 3.474, 9.076], [4.184, 0.901, 3.432], [1.823, 4.48, 2.828], [3.821, 7.878, 6.252], [3.488, 10.195, 5.177], [9.114, 7.385, 8.595], [9.25, 7.483, 0.754], [2.245, 2.827, 8.467], [0.522, 6.121, 9.501], [4.644, 1.915, 1.067], [1.948, 7.632, 3.95], [2.596, 0.627, 10.13], [2.192, 1.664, 2.308], [4.246, 9.22, 1.024], [7.827, 2.27, 9.935], [5.084, 4.551, 0.583], [10.229, 9.768, 2.93], [2.372, 9.912, 2.697], [10.305, 2.001, 0.861], [4.867, 1.137, 6.715], [8.955, 10.091, 8.508], [7.281, 1.04, 7.69], [8.878, 0.653, 5.494], [2.928, 5.481, 9.959], [3.95, 8.034, 9.302], [8.937, 10.305, 0.37], [7.201, 8.914, 9.788], [5.69, 6.195, 4.354], [1.35, 7.906, 7.681], [6.475, 6.829, 6.751], [5.341, 4.252, 5.88], [5.016, 2.806, 8.648], [6.082, 1.989, 4.73], [7.884, 3.56, 5.433], [4.859, 8.426, 3.465]], "Ta": [[0.681, 2.942, 2.094], [1.284, 5.663, 4.3], [5.303, 0.194, 5.04], [9.255, 3.242, 10.502], [2.367, 9.069, 6.453], [3.68, 4.388, 1.776], [5.446, 8.48, 10.332], [5.932, 1.678, 2.471], [9.439, 8.765, 10.078], [8.252, 10.17, 6.68], [10.658, 6.369, 7.558], [7.521, 6.213, 8.093], [6.496, 7.467, 3.066], [4.58, 6.111, 6.058], [2.174, 0.661, 4.068], [1.346, 3.049, 6.676], [1.424, 4.3, 9.724], [3.154, 8.091, 2.523]], "Zr": [[6.305, 2.697, 6.881], [5.052, 4.758, 9.333], [9.48, 2.486, 4.709], [10.349, 8.434, 4.28], [7.326, 0.35, 9.715], [8.391, 10.449, 2.428], [2.055, 7.539, 9.787], [3.354, 0.392, 1.138], [6.501, 4.27, 4.078], [3.817, 1.102, 8.636], [9.302, 5.74, 1.749]]}}, "run_times": ["melt and quench on the learned potential PET-MAD-S 1.6 (with VASP's single points, to correct its pressure), 6 runs (96 to 103 atoms): 4,126 to 9,332 s each on 4 vCPUs (AMD EPYC, Intel Xeon).", "r²SCAN+rVV10 relaxation in VASP, 6 runs (96 to 103 atoms): 479 to 1,130 s each on 16 vCPUs (AMD EPYC).", "r²SCAN response to a field in VASP, 4 runs (96 to 103 atoms): 1,550 to 2,889 s each on 16 vCPUs (AMD EPYC, Intel Xeon).", "r²SCAN+rVV10 force constants in VASP, 4 runs (96 to 103 atoms): 409 to 941 s each on 16 vCPUs (AMD EPYC, Intel Xeon).", "r²SCAN+rVV10 elastic constants in VASP, 6 runs (96 to 103 atoms): 674 to 1,618 s each on 16 vCPUs (AMD EPYC, Intel Xeon).", "HSE06 levels in VASP, 4 runs (96 to 103 atoms): 156 to 503 s each on 16 vCPUs (AMD EPYC, Intel Xeon).", "r²SCAN optical spectrum in VASP, 4 runs (96 to 103 atoms): 439 to 1,240 s each on 16 vCPUs (AMD EPYC, Intel Xeon)."]}